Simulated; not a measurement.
{"formula": "NiPd3Zn", "space_group": "C2/m", "property": "Bader charges", "method": {"name": "r²SCAN, with Bader's analysis of the density", "program": "our DFT code", "known_error": "In our tests on over 100 crystals, our DFT code's and VASP's mean charges of an element differed by 0.01 e in the median, and by about 0.3 e at most, in perchlorates, where our DFT code's match a calculation with all the electrons."}, "notes": ["Sites are numbered by element in the order of the structure's list, and are given only where an element's atoms differ by 0.05 e or more.", "A Bader charge is not an oxidation state: in a salt it's usually smaller, and in an alloy it also counts how the atoms share the space.", "Our own script averages the atoms' charges, and gives any maximum of the density on a bond between two like atoms of a non-metal or metalloid to those atoms.", "Electrons between the atoms, as in an electride, count as an atom's unless the density has a maximum there.", "The remaining notes are on the crystal's structure and ground state.", "r²SCAN can give a metal moments that are too large, or that the real one lacks, and can choose the wrong order."], "structure": {"cell": {"a": 14.571, "b": 2.809, "c": 6.933, "beta": 103.62}, "sites": [["Ni", "4i", 0.2135, 0, 0.359], ["Pd", "4i", 0.1984, 0, 0.8435], ["Pd", "4i", 0.4009, 0, 0.9159], ["Pd", "4i", 0.4019, 0, 0.4875], ["Zn", "4i", 0.0162, 0, 0.76]], "relaxed_in": "r²SCAN", "starting_structure": "a calculated one from the Alexandria database"}, "values": {"mean_charges_e": {"Ni": 0.27, "Pd": -0.26, "Zn": 0.52}, "charges_of_unlike_sites_e": {"Pd1": -0.17, "Pd2": -0.3, "Pd3": -0.32}, "mean_basin_volumes_Å3": {"Ni": 10.9, "Pd": 15.7, "Zn": 11.0}}, "ground_state": {"method": "r²SCAN", "program": "our DFT code", "energy_above_hull_meV_per_atom": 41, "magnetic_order": "ferromagnetic"}, "run_times": {"this_property": ["Our DFT code, r²SCAN single point with Bader charges (10 atoms, 648 k-points, spin-polarised): 90 s on 16 vCPUs (AMD EPYC)."]}}